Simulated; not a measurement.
{"material": "amorphous Nb₇₄Zr₂₁La₅ oxide", "family": "optical oxide films and glasses", "design": {"base": "Nb", "second": "Zr", "second_percent": 21, "third": "La", "third_percent": 5, "fourth": null, "fourth_percent": 0}, "nominal_atomic_percent": {"La": 1.49, "Nb": 22.12, "O": 70.1, "Zr": 6.28}, "method": "The learned potential PET-MAD-S 1.6 cooled 6 melts of about 100 atoms (starting temperature 3200 to 3900 K) at 71 to 85 K/ps, with its pressure corrected to DFT's, to 45% of their starting temperature, and then to 300 K in a few ps. r²SCAN+rVV10 then relaxed each glass's atoms and volume at 0 K. Springs kept the hot anions from pairing. So fast a quench leaves more disorder than a real glass has, and the composition may really crystallise or unmix. VASP then calculated the cells in r²SCAN+rVV10 at one k-point, without spin. A cell counts as relaxed if no force is over 0.15 eV/Å. A learned potential proposes how the ions follow a strain or a field, and directions in which it slides are pinned. That can leave one cell's modulus a fifth too high. The moduli are Voigt's averages, an upper bound. Neighbours are counted within 1.32 times the cation's usual distance to its three nearest anions, and their means are over the cations. The mean bond length averages each kind of bond's median. The formation energy is from the elements' crystals and molecules, whose runs had their own cutoff and k-meshes, with no correction. The electrons' responses are plain r²SCAN's. The spectrum is of independent electrons on a finer mesh, with the empty bands raised by HSE06's shift. Tauc's line is fitted where α is 30,000 to 200,000 per cm, and no gap is given where it ends well below the cells' lowest transitions. The index is at 633 nm, from ε∞ in a finite field, with that spectrum's dispersion.", "check_against_measurements": {"summary": "Against measurements on dense films and bulk glasses of oxides and oxynitrides, this method's mean error, and its root-mean-square error in a change, were: density 1% low and 5% (45 cases); Young's modulus 18% low and 21% (29 cases); index 1% high and 3% (34 cases); dielectric constant κ 3% low and 37% (76 cases); Tauc gap 13% low and 23% (31 cases, and 1 with no value). Over amorphous materials of all sorts, they were 1% high and 2% for 50 bond lengths, and 1% high and 13% for 53 coordination numbers. No formation energy or thermal conductivity was compared.", "properties": {"density": {"bar": "met", "least_change_taken_as_resolved": "12%"}, "Young's modulus": {"bar": "missed, with an error in a change of 21% (23% among films), against a bar of 11% and 64% for predicting no change", "least_change_taken_as_resolved": "26%"}, "refractive index": {"bar": "missed, with an error in a change of 4.1% among films, against a bar of 3.5% and 19% for predicting no change", "least_change_taken_as_resolved": "7%"}, "dielectric constant κ": {"bar": "missed, with an error in a change of 37% (45% among films), against a bar of 15% and 90% for predicting no change", "least_change_taken_as_resolved": "57%"}, "Tauc gap": {"bar": "missed, with an error in a change of 23%, against a bar of 9% and 39% for predicting no change", "least_change_taken_as_resolved": "26%"}, "mean bond length": {"bar": "missed, with an error in a change of 2.7% among films, against a bar of 2% and 22% for predicting no change", "least_change_taken_as_resolved": "4%"}, "mean coordination number": {"bar": "missed, with an error in a change of 13% (15% among films), against a bar of 10% and 69% for predicting no change", "least_change_taken_as_resolved": "17%"}}}, "density_g_per_cm3": {"mean": 4.492, "standard_error": 0.119, "cells": 6}, "youngs_modulus_gpa": {"mean": 71.182, "standard_error": 6.102, "cells": 6}, "refractive_index": {"mean": 2.142, "standard_error": 0.037, "cells": 4}, "static_dielectric_constant": {"mean": 20.736, "standard_error": 1.551, "cells": 4}, "tauc_gap_ev": {"mean": 4.309, "standard_error": 0.072, "cells": 4}, "mean_coordination": {"mean": 5.844, "standard_error": 0.09, "cells": 6}, "mean_bond_length_angstrom": {"mean": 2.028, "standard_error": 0.009, "cells": 6}, "formation_energy_ev_per_atom": {"mean": -3.034, "standard_error": 0.01, "cells": 6}, "reuss_lower_bound_on_youngs_modulus_gpa": 59.552, "neighbours": {"La": {"O": {"number": 7.667, "median_distance_angstrom": 2.495}}, "Nb": {"O": {"number": 5.594, "median_distance_angstrom": 1.956}}, "O": {"La": {"number": 0.164, "median_distance_angstrom": 2.495}, "Nb": {"number": 1.763, "median_distance_angstrom": 1.956}, "Zr": {"number": 0.566, "median_distance_angstrom": 2.121}}, "Zr": {"O": {"number": 6.289, "median_distance_angstrom": 2.121}}}, "spectrum": {"note": "Near and below the gap it includes the defect states that so fast a quench leaves.", "photon_energy_ev": [3.3, 3.8, 4.3, 4.8, 5.3, 5.8, 6.3, 6.8, 7.3], "epsilon_2": [0.0, 0.0, 0.025, 0.661, 2.722, 4.852, 5.726, 5.692, 5.351]}, "notes_on_the_results": {"remarks": ["HSE06's highest filled and lowest empty levels at Γ, which may be a defect's, lie 4.42, 4.09, 4.50, 4.20 eV apart in the cells. It puts the six levels on each side of the gap 1.06 eV further apart, on average, than r²SCAN does.", "Tauc's line is fitted to the cells' mean r²SCAN spectrum of independent electrons, raised by that much, where α is 30,000 to 200,000 cm⁻¹. α first reaches 10,000 cm⁻¹ at 4.45 eV and 100,000 cm⁻¹ at 4.95 eV.", "The cells' own indices are 2.236, 2.093, 2.073, 2.162, and those cells' mean density is 4.594 g/cm³."]}, "run_times": ["melt and quench on the learned potential PET-MAD-S 1.6 (with VASP's single points, to correct its pressure), 6 runs (97 to 104 atoms): 6,906 to 9,857 s each on 4 vCPUs (AMD EPYC).", "r²SCAN+rVV10 relaxation in VASP, 6 runs (97 to 104 atoms): 831 to 2,914 s each on 16 vCPUs (AMD EPYC, Intel Xeon).", "r²SCAN response to a field in VASP, 4 runs (100 to 104 atoms): 4,248 to 5,199 s each on 16 vCPUs (AMD EPYC).", "r²SCAN+rVV10 force constants in VASP, 4 runs (100 to 104 atoms): 575 to 1,360 s each on 16 vCPUs (AMD EPYC, Intel Xeon).", "r²SCAN+rVV10 elastic constants in VASP, 6 runs (97 to 104 atoms): 1,005 to 1,992 s each on 16 vCPUs (AMD EPYC, Intel Xeon).", "HSE06 levels in VASP, 4 runs (100 to 104 atoms): 301 to 777 s each on 16 vCPUs (AMD EPYC, Intel Xeon).", "r²SCAN optical spectrum in VASP, 4 runs (100 to 104 atoms): 943 to 1,706 s each on 16 vCPUs (AMD EPYC, Intel Xeon).", "r²SCAN response to a field in VASP (again, by damped steps, as the Born charges had missed their sum rule), 2 runs (100 to 101 atoms): 3,993 to 5,044 s each on 16 vCPUs (AMD EPYC, Intel Xeon)."]}